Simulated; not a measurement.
{"formula": "Sc4Ag3Au2", "space_group": "P-3m1", "property": "orbital make-up of the electronic states", "method": {"name": "r²SCAN, with Löwdin's projections of the states", "program": "our DFT code", "known_error": "In our tests on 61 crystals, our DFT code and VASP agreed within 0.05 eV on a centre and 1 point on a share nine times in ten, but another choice of orbitals often changes a share by 10 to 60% of itself, and typically moves a centre by 0.1 eV, or by 0.3 for an early metal's d and 0.7 for a metal's p."}, "notes": ["Our DFT code projects the states on free atoms' orbitals, made orthogonal by Löwdin's method, and our own script averages over energy, so counts and shares are approximate.", "A shell's centre is the mean energy of the middle 80% of its filled states, over all its element's atoms, and its marks are the means around their 10% and 90% points. Its count includes its share of the bonds, so a formally empty shell has one too.", "Energies are from the Fermi level, and states are counted down to −12 eV, or −17 for Sc 3d. A shell may have gaps between its marks, so its centre is a mean and needn't be a level. Weight in a distant band can pull a mark far out, and the centre too.", "Densities of states are of both spins, and are converged to about 5%, except beside narrow peaks and in dips. Those at the Fermi level are averaged over about 0.1 eV, so beside a steep edge they take in its tail.", "The rest of the states lies in shells that aren't named, such as most elements' outer s, or in no orbital, as between the atoms. Most metals' empty p shells aren't projected on, so their neighbours' counts and shares take in part of that weight.", "The d shell of Sc is wide enough to take in part of the neighbours' states, so its weight in the filled states and at the Fermi level can be too high.", "These states are calculated without spin–orbit coupling, which would split Au 5d."], "structure": {"cell": {"a": 4.734, "c": 9.03}, "sites": [["Sc", "2c", 0, 0, 0.3333], ["Sc", "2d", "1/3", "2/3", 0.1216], ["Ag", "1a", 0, 0, 0], ["Ag", "2d", "1/3", "2/3", 0.4907], ["Au", "2d", "1/3", "2/3", 0.8144]], "relaxed_in": "r²SCAN", "starting_structure": "a calculated one from the Alexandria database"}, "values": {"filled_shells": {"Sc 3d": {"electrons_per_atom": 1.9, "centre_eV": -2.02, "lower_mark_eV": -5.7, "upper_mark_eV": -0.2}, "Ag 4d": {"electrons_per_atom": 9.8, "centre_eV": -5.11, "lower_mark_eV": -6.1, "upper_mark_eV": -4.0}, "Au 5d": {"electrons_per_atom": 9.6, "centre_eV": -5.35, "lower_mark_eV": -6.0, "upper_mark_eV": -4.3}}, "states_at_the_fermi_level_per_eV_per_atom": 0.75, "mean_states_per_eV_per_atom_in_ranges_from_the_fermi_level": {"−1.5 to 0 eV": 0.53, "−0.3 to 0 eV": 0.66, "0 to 0.3 eV": 0.79, "0 to 1.5 eV": 0.99}, "shares_at_the_fermi_level_percent": {"Sc 3d": 64, "Ag 4d": 3, "Au 5d": 2, "the rest": 31}, "states_at_the_fermi_level_per_eV_per_atom_of_its_element": {"Sc 3d": 1.09, "Ag 4d": 0.066, "Au 5d": 0.058}}, "ground_state": {"method": "r²SCAN", "program": "our DFT code", "energy_above_hull_meV_per_atom": 79, "magnetic_order": "none"}, "notes_on_the_results": {"notes": ["Within 1.5 eV of the Fermi level the density of states, per eV and atom and averaged over about 0.1 eV, is highest (1.36) at +0.95 eV. It stays above half of that from −0.13 to +1.18 eV. Within 1.5 eV of the Fermi level it is lowest (0.32) at −1.15 eV."]}, "run_times": {"this_property": ["Our DFT code, r²SCAN single point with density of states (9 atoms, 324 k-points, 2,048-point k-mesh for the density of states): 32 s on 16 vCPUs (Intel Xeon)."]}}